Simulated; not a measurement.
{"formula": "MgSiO3", "space_group": "P2_1/c", "property": "point defect", "of": {"defect": "Si on Mg's site", "site": ["Mg", "4e", 0.2441, 0.0127, 0.4573]}, "method": {"name": "r²SCAN supercell at one k-point, searched from several starting structures in PBEsol, relaxed in VASP, given its energies by single points in our DFT code, corrected for its size, and set against HSE06's band edges, with VASP's changes of energy in a larger supercell of 160 atoms", "program": "VASP 6.6.1 for the supercells' structures, with our DFT code for their energies, our DFT code for the band edges and the permittivity, and pydefect 0.10.1 for the correction", "known_error": "This sort of defect wasn't checked systematically, but donors' levels deeper than 0.1 eV were 0.4 eV from measured ones on average, and anion vacancies' 0.6 eV; formation energies were 0.5 eV off for Schottky and Frenkel pairs, nearly all in halides, and a like calculation of neutral oxygen vacancies was 0.8 eV off; those tests had no larger supercell. All those tests but the oxygen vacancies' had VASP's energies for the supercells, and not our DFT code's. The cells weren't relaxed again in our DFT code, which would usually change the energies only slightly. A capture's relaxation and emission peak are more sensitive to that."}, "notes": ["Only the nearest neighbours are listed, so longer bonds may be left out. An element's sites are numbered in the order in which the structure lists them. HSE06 often makes so wide a gap too narrow, by a few tenths of an eV or, in the widest, by over 2 eV, so levels may lie further from one edge or both than is given, and one just inside the true gap may be missed. The edges' error also passes into the formation energies of charged states, and of those with a shallow or localised carrier.", "The remaining notes are on the crystal's structure and ground state.", "The gap in r²SCAN is typically 20 to 30% too narrow, by our tests."], "caution": "Some of these results are doubtful; see the notes after them.", "structure": {"cell": {"a": 9.375, "b": 8.81, "c": 5.166, "beta": 103.28}, "sites": [["Mg", "4e", 0.2441, 0.0127, 0.4573], ["Mg", "4e", 0.2489, 0.6536, 0.4652], ["Si", "4e", 0.0536, 0.1629, 0.825], ["Si", "4e", 0.4567, 0.159, 0.2527], ["O", "4e", 0.1057, 0.193, 0.1543], ["O", "4e", 0.1239, 0.6604, 0.7474], ["O", "4e", 0.1344, 0.0176, 0.7447], ["O", "4e", 0.3665, 0.6604, 0.1797], ["O", "4e", 0.3769, 0.5009, 0.6979], ["O", "4e", 0.3938, 0.2185, 0.5115]], "relaxed_in": "r²SCAN", "starting_structure": "a measured one from the Crystallography Open Database"}, "values": {"host_band_gap_eV": 6.72, "stable_charges": [2, 1, 0], "further_charges_may_be_stable": true, "transition_levels": [{"charges": "+2/+1", "above_valence_band_eV": 4.05, "below_conduction_band_eV": 2.67}, {"charges": "+1/0", "above_valence_band_eV": 4.56, "below_conduction_band_eV": 2.17}], "formation_energy_with_fermi_level_at_valence_band_top_eV": {"+2": -5.07, "+1": -1.02, "0": 3.54}, "formation_energy_with_fermi_level_in_mid_gap_eV": 1.66, "growth_for_these_energies": {"favours_the_defect": "most", "chemical_potentials_from_elements_at_0_K_eV": {"Si": 0.0, "Mg": -1.75}, "in_equilibrium_with": ["elemental Si", "solid SiO₂ from the Materials Project"]}, "opposite_growth": {"chemical_potentials_from_elements_at_0_K_eV": {"Si": -6.93, "Mg": -5.11}, "in_equilibrium_with": ["O₂ gas at 1000 K and 1 bar", "solid Mg₂SiO₄ from the Materials Project"], "adds_to_formation_energy_eV": 3.57}, "unpaired_electrons": {"+2": 0, "+1": 1, "0": 0}, "capture_of_a_carrier": {"charge_before": 1, "captures": "hole", "zero_phonon_line_eV": 4.05, "relaxation_energy_eV": 2.16, "mean_phonon_energy_meV": 68, "huang_rhys_factor": 31.9, "classical_barrier_to_nonradiative_capture_eV": 0.42, "emission_peak_if_radiative_eV": 1.89, "emission_width_at_300_K_eV": 0.97}}, "ground_state": {"method": "r²SCAN", "program": "our DFT code", "energy_above_hull_meV_per_atom": 0, "magnetic_order": "none"}, "notes_on_the_results": {"notes": ["Charges from +2 to 0 were calculated, in a supercell of 80 atoms whose images lie 9.6 Å apart. There, at one mean-value k-point, away from Γ, VASP relaxed 41 defect structures with PBEsol, and then, with r²SCAN, the best at each charge that the defect held. A relaxation stops, often at its first step in the second functional, once it is predicted to gain under 4 meV more in the first or 8 meV in the second, and that gain is counted. One that runs out of steps may have up to 50 meV left. The size correction (after Kumagai and Oba) uses a static permittivity of 6.0 to 7.5 by axis. Each of two sites of Mg had its own search through the charges. The numbers here are for the site Mg1, on which the defect costs least in r²SCAN, to within 0.05 eV, at a charge of 0.", "Aligned by the mean electrostatic potential, HSE06's valence-band top lies 0.88 eV below r²SCAN's, and its conduction-band bottom 0.22 eV above r²SCAN's, whose gap is 5.63 eV with the supercell's settings. Unless it is said below, a deep level stays put while those edges move, so its depth changes by that edge's shift.", "The formation energies and levels are from single points in our DFT code with r²SCAN, at the same k-point, on the structures that VASP relaxed: the perfect cell's and the defect's at charges of +2, +1 and 0. The elements' energies are our DFT code's too, as the chemical potentials are. The structures, the spins, the orbitals that decide which states count, the changes in the larger supercell and the relaxation that follows a capture are VASP's. So are r²SCAN's own gap and band edges above, and the energy by which the perfect crystal traps a carrier, which therefore compares only roughly with the energies here. Any other structure's energy is VASP's, plus the two codes' difference at the nearest of those charges.", "With r²SCAN, VASP also relaxed the states that are stable or nearly so in a larger supercell, of 160 atoms whose images lie 12.3 Å apart, and corrected them likewise. That changed their energies by +0.05 eV at +2, +0.07 eV at +1 and +0.05 eV at 0. The results include those changes, while the structures, the relaxation that follows a capture and any other state's energy are the first cell's. Counting from the valence-band top, the first cell alone gave (+2/+1) at 4.03 eV; (+1/0) at 4.58 eV.", "At a charge of +2, it has 4 O at 1.66 to 1.70 Å, where Mg had 6 O at 1.99 to 2.39 Å (of which 2 O are now 2.72 to 2.75 Å away), and lies 0.4 Å off the site. At a charge of +1, with one unpaired electron and 54% of the atoms' spin on one Si, it has 4 O at 1.76 to 1.87 Å, where Mg had 6 O at 1.99 to 2.39 Å (of which 2 O are now 2.75 Å away), and lies 0.3 Å off the site. At a charge of 0, it has 3 O at 1.90 Å, where Mg had 6 O at 1.99 to 2.39 Å (of which 3 O are now 2.31 to 2.75 Å away).", "At a charge of +1 the defect can capture a hole from the valence-band top, which frees 4.05 eV. The atoms then move, by 2.7 amu^½ Å in mass-weighted distance, and give 2.16 eV to phonons, so the emission peaks at 1.89 eV. Of that relaxation, 0.49 eV is the correction for the cell's size, mostly for the ions' polarisation beyond it. The motion and its forces are only those within the cell. By the forces that set off that motion, the phonons' mean energy is 68 meV, and so the Huang–Rhys factor is 32. That makes the band 0.90 eV wide at half its height in the cold, and 0.97 eV at 300 K. The two states' parabolas cross 0.42 eV up, which is the classical barrier to capture without light. Any error in HSE06's gap passes into these energies. Stiff modes rule the phonons' mean energy, so the Huang–Rhys factor is a lower bound. The hole is taken from its band's edge, though by this method it first traps itself in this crystal, by 1.08 eV, which would lower the zero-phonon line by as much. In our tests in GaN, this method's emission peaks were 0.15 to 0.9 eV too low.", "No run was made at a negative charge, since the search stops where PBEsol shows no level of the defect's own for more electrons, so such a state isn't ruled out.", "The levels on the other site are only for information, and are from r²SCAN's energies in the first supercell, counted from HSE06's valence-band top. On Mg2 it costs 0.34 eV less in mid-gap, and has (+2/0) at 4.83 eV.", "A separate search, for the crystal's doping limits, found this defect lower in the first supercell, with a formation energy at the valence-band top of −5.49 eV at a charge of +2 (for a charged state, that is VASP's energy plus the two codes' difference in this study), though perhaps on another site. So a stable charge or a level may be missing or wrong here.", "O₂ is taken as no richer than at 1000 K and 1 bar, and all else is at 0 K. With the Fermi level less than 2.53 eV above the valence-band top its energy is below zero, so it would form until it had pushed the Fermi level back."]}, "run_times": {"this_property": ["Our DFT code, r²SCAN single point (40 atoms, 24 k-points): 24 s on 4 vCPUs (Intel Xeon 6975P-C).", "Our DFT code, HSE06 single point with band energies (40 atoms, 16 k-points, bands at 4 k-points): 3.5 min on 16 vCPUs (AMD EPYC).", "Our DFT code, r²SCAN single point with band energies (40 atoms, 54 k-points, bands at 4 k-points): 43 s on 4 vCPUs (AMD EPYC 7R13).", "Our DFT code, r²SCAN DFPT Γ-point phonons, permittivity and Born charges with their ground state (40 atoms, 24 k-points, further k-points of its own for the field's response): 2.1 min on 16 vCPUs (AMD EPYC).", "pydefect, finite-size charge corrections, 20 runs: 2 to 3 s each on 4 vCPUs (AMD EPYC), summing to 47 s.", "Our DFT code, r²SCAN single point, 4 runs (80 atoms, 1 k-point): from 12 s to 45 s (spin-polarised, charged cell) on 4 vCPUs (Intel Xeon), summing to 95 s.", "Its runs, timed or not, include those on the perfect crystal, and any on an element, but not those behind its hull of competing phases."]}}